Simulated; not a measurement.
{"series": "The hops that limit the travel of guests between the sites in zinc-blende GaAs, at the charge +1", "what_changes": "the guest", "about": "These values are gathered from the members' own records, and the series may have further members that aren't given here. A pair of members is compared in the methods that have both. The methods disagree on it if two put it in opposite orders, each by more than any stated margin, and it's otherwise too close to tell if one is within that margin. Signs are counted likewise. A percentage is null where the mean size is within the margin. Agreement between methods doesn't show that they're right.", "quantities": [{"quantity": "the migration volume, in Å³", "methods_and_checks": ["Plane-wave PAW DFT, from supercells' stresses, with each method on its own lattice. This kind missed its check against measurements. The main methods missed five measured migration volumes, all small, by 93% of their mean size on average. Only one was in a host with a gap, germanium, where r²SCAN has the right sign but over twice the size. No saddle's anisotropy was checked. A migration volume can depend on the supercell's size, mostly in oxides and Ge. In r²SCAN a larger supercell changed 13 of 77 migration volumes by over 10% and 0.5 Å³, with a median of 19% among those. Ten of them were among the 32 in oxides, and two among the five in Ge."], "members": [{"member": "an interstitial Ag", "r²SCAN": 3.8, "HSE06": 4.1, "PBEsol": 4.0}, {"member": "an interstitial Al", "note": "In its lowest form the added Al has taken a site of Ga, and the atom between the sites is the Ga that it ousted.", "r²SCAN": 5.0, "HSE06": 4.4, "PBEsol": 5.2}, {"member": "an interstitial B", "r²SCAN": 1.8, "HSE06": 1.8, "PBEsol": 1.5}, {"member": "an interstitial Br", "note": "The atom that moves most is As.", "r²SCAN": 4.8, "HSE06": 5.0, "PBEsol": 5.0}, {"member": "an interstitial Cl", "note": "The atom that moves most is As.", "r²SCAN": 4.0, "HSE06": 4.1, "PBEsol": 4.5}, {"member": "an interstitial Cr", "r²SCAN": 5.5, "HSE06": 5.1, "PBEsol": 5.9}, {"member": "an interstitial H", "r²SCAN": -6.3, "HSE06": -6.6, "PBEsol": -6.4}, {"member": "an interstitial K", "r²SCAN": 3.1, "HSE06": 3.1, "PBEsol": 1.6}, {"member": "an interstitial Li", "r²SCAN": 2.4, "HSE06": 2.3, "PBEsol": 2.3}, {"member": "an interstitial Mn", "r²SCAN": 2.3, "HSE06": 2.2, "PBEsol": 2.8}, {"member": "an interstitial Na", "r²SCAN": 5.5, "HSE06": 5.5, "PBEsol": 5.2}, {"member": "an interstitial Ni", "r²SCAN": -2.1, "HSE06": -1.1, "DD-r²SCAN": -1.2}, {"member": "an interstitial P", "r²SCAN": -0.5, "HSE06": -0.3, "PBEsol": -1.0}, {"member": "an interstitial Sb", "note": "In its lowest form the added Sb has taken a site of As, and the lattice nearby has made room for the As that it ousted.", "r²SCAN": -3.2, "HSE06": -3.4, "PBEsol": -3.4}, {"member": "an interstitial Ti", "r²SCAN": 11.9, "HSE06": 11.5, "PBEsol": 14.1}, {"member": "an interstitial Zr", "note": "By the search, a change of spin on the way could lower the barrier.", "r²SCAN": 13.7, "HSE06": 14.4, "PBEsol": 16.6}], "agreement": {"margin": 0.7, "all methods": {"on_each_member's_sign": {"agree": 15, "disagree": 0, "too_close_to_tell": 1}, "on_each_pair's_order": {"agree": 102, "disagree": 1, "too_close_to_tell": 17}}, "HSE06 against r²SCAN": {"on_each_member's_sign": {"agree": 15, "disagree": 0, "too_close_to_tell": 1}, "on_each_pair's_order": {"agree": 106, "disagree": 0, "too_close_to_tell": 14}, "mean_difference": 0.025, "mean_absolute_difference_as_percent_of_the_mean_size": 6.1, "mean_absolute_difference_in_changes_between_members_as_percent_of_their_mean_size": 8.1}, "PBEsol against r²SCAN": {"on_each_member's_sign": {"agree": 14, "disagree": 0, "too_close_to_tell": 1}, "on_each_pair's_order": {"agree": 88, "disagree": 1, "too_close_to_tell": 16}, "mean_difference": 0.273, "mean_absolute_difference_as_percent_of_the_mean_size": 13.7, "mean_absolute_difference_in_changes_between_members_as_percent_of_their_mean_size": 19.7}}}]}